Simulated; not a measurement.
{"series": "Mo on Pb's site in different crystals", "what_changes": "the host, in order of its band gap", "about": "These values are gathered from the members' own records, and the series may have further members that aren't given here. A pair of members is compared in the methods that have both. The methods disagree on it if two put it in opposite orders, each by more than any stated margin, and it's otherwise too close to tell if one is within that margin. Signs are counted likewise. A percentage is null where the mean size is within the margin. Agreement between methods doesn't show that they're right.", "quantities": [{"quantity": "formation energy from the elements at 0 K, with the Fermi level in mid-gap, in eV", "methods_and_checks": ["The guest comes from its element at 0 K, and any atom that it replaces returns to its own, so no compound limits their chemical potentials. The Fermi level is in the middle of HSE06's gap, and each method has its own lowest charge there. The elements have r²SCAN's structures and magnetic orders in each method, but for weak moments and moves worth under 0.05 eV, and any change that r²SCAN found in a larger supercell is added in each. Unless it's noted otherwise, the r²SCAN and rev-vdW-DF2 values are VASP's, shifted by our DFT code's difference from it on single points in r²SCAN. The HSE06 value comes from the same code and supercells as its levels, with no dispersion forces. The rev-vdW-DF2 value comes from single points in VASP on r²SCAN's structures and spins, at each charge within 0.5 eV of the lowest in r²SCAN. HSE06's and rev-vdW-DF2's formation energies haven't been checked against measurements."], "members": [{"member": "PbSe (Fm-3m)", "r²SCAN+rVV10": 1.47, "rev-vdW-DF2": 1.91}, {"member": "PbS (Fm-3m)", "r²SCAN+rVV10": 1.0, "rev-vdW-DF2": 1.51}, {"member": "PbTiO3 (P4mm)", "note": "HSE06's value rests on elemental Mo, and a hybrid is poorly suited to a metal with partly filled d bands. It was also given starting structures that our other runs suggested, which other members may have lacked.", "r²SCAN": 0.56, "HSE06": 0.2, "rev-vdW-DF2": 1.05}], "agreement": {"margin": 0.1, "all methods": {"on_each_member's_sign": {"agree": 3, "disagree": 0}, "on_each_pair's_order": {"agree": 1, "disagree": 0}}, "r²SCAN+rVV10 against rev-vdW-DF2": {"on_each_member's_sign": {"agree": 2, "disagree": 0}, "on_each_pair's_order": {"agree": 1, "disagree": 0}, "mean_difference": -0.475, "mean_absolute_difference_as_percent_of_the_mean_size": 27.8, "mean_absolute_difference_in_changes_between_members_as_percent_of_their_mean_size": 17.5}}}]}